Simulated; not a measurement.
{"formula": "BaSrZn", "space_group": "P4/nmm", "property": "Bader charges", "method": {"name": "r²SCAN+rVV10, with Bader's analysis of the density", "program": "our DFT code", "known_error": "In our tests on over 100 crystals, our DFT code's and VASP's mean charges of an element differed by 0.01 e in the median, and by about 0.3 e at most, in perchlorates, where our DFT code's match a calculation with all the electrons."}, "notes": ["A Bader charge is not an oxidation state: in a salt it's usually smaller, and in an alloy it also counts how the atoms share the space.", "Our own script averages the atoms' charges, and gives any maximum of the density on a bond between two like atoms of a non-metal or metalloid to those atoms.", "Electrons between the atoms, as in an electride, count as an atom's unless the density has a maximum there."], "caution": "The crystal's structure or ground state is in some doubt; see the notes after the results.", "structure": {"origin_choice": 2, "cell": {"a": 4.014, "c": 14.653}, "sites": [["Ba", "2c", 0.25, 0.25, 0.1289], ["Sr", "2c", 0.25, 0.25, 0.3859], ["Zn", "2c", 0.25, 0.25, 0.7359]], "relaxed_in": "r²SCAN+rVV10", "starting_structure": "a calculated one from the Open Quantum Materials Database"}, "values": {"mean_charges_e": {"Ba": 0.71, "Sr": 0.96, "Zn": -1.67}, "mean_basin_volumes_Å3": {"Ba": 41.4, "Sr": 30.7, "Zn": 46.0}}, "ground_state": {"method": "r²SCAN+rVV10", "program": "our DFT code", "energy_above_hull_meV_per_atom": 6, "magnetic_order": "none"}, "notes_on_the_results": {"notes": ["The remaining notes are on the crystal's structure and ground state.", "No moments are counted, by the atomic spheres and the net moment, but the run that gives the ground state's energy is spin-polarised, which the real crystal may not be. Its spin density's absolute value adds up to 0.05 μB per atom. Other results here may be for a state without spin."]}, "run_times": {"this_property": ["Our DFT code, r²SCAN+rVV10 single point with Bader charges (6 atoms, 392 k-points, spin-polarised): 2.4 min on 4 vCPUs (AMD EPYC)."]}}